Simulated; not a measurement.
{"formula": "MnCoRhSb", "space_group": "F-43m", "property": "orbital make-up of the electronic states", "method": {"name": "r²SCAN, with Löwdin's projections of the states", "program": "our DFT code", "known_error": "In our tests on 61 crystals, our DFT code and VASP agreed within 0.05 eV on a centre and 1 point on a share nine times in ten, but another choice of orbitals often changes a share by 10 to 60% of itself, and typically moves a centre by 0.1 eV, or by 0.3 for an early metal's d and 0.7 for a metal's p."}, "notes": ["Our DFT code projects the states on free atoms' orbitals, made orthogonal by Löwdin's method, and our own script averages over energy, so counts and shares are approximate.", "A shell's centre is the mean energy of the middle 80% of its filled states, over all its element's atoms, and its marks are the means around their 10% and 90% points. Its count includes its share of the bonds, so a formally empty shell has one too.", "Energies are from the Fermi level, and states are counted down to −12 eV, or −17 for Sb 5s and Sb 5p. A shell may have gaps between its marks, so its centre is a mean and needn't be a level. Weight in a distant band can pull a mark far out, and the centre too.", "Densities of states are of both spins, and are converged to about 5%, except beside narrow peaks and in dips. Those at the Fermi level are averaged over about 0.1 eV, so beside a steep edge they take in its tail.", "The rest of the states lies in shells that aren't named, such as most elements' outer s, or in no orbital, as between the atoms. Most metals' empty p shells aren't projected on, so their neighbours' counts and shares take in part of that weight.", "These states are calculated without spin–orbit coupling, which would split Sb 5p.", "The remaining notes are on the crystal's structure and ground state.", "r²SCAN puts the magnetic metals Cr, Fe and Co too low in energy beside many of their compounds, so one that has been made can seem unstable, most of all where that element is among its competing phases.", "r²SCAN can give a metal moments that are too large, or that the real one lacks, and can choose the wrong order."], "structure": {"cell": {"a": 6.168}, "sites": [["Mn", "4a", 0, 0, 0], ["Co", "4c", 0.25, 0.25, 0.25], ["Rh", "4d", 0.75, 0.75, 0.75], ["Sb", "4b", 0.5, 0.5, 0.5]], "relaxed_in": "r²SCAN", "starting_structure": "a calculated one from the Open Quantum Materials Database"}, "values": {"filled_shells": {"Mn 3d": {"electrons_per_atom": 5.6, "centre_eV": -3.11, "lower_mark_eV": -5.0, "upper_mark_eV": -1.5}, "Co 3d": {"electrons_per_atom": 7.9, "centre_eV": -2.55, "lower_mark_eV": -4.6, "upper_mark_eV": -1.3}, "Rh 4d": {"electrons_per_atom": 8.6, "centre_eV": -3.31, "lower_mark_eV": -5.7, "upper_mark_eV": -1.6}, "Sb 5s": {"electrons_per_atom": 1.5, "centre_eV": -11.34, "lower_mark_eV": -12.2, "upper_mark_eV": -6.5}, "Sb 5p": {"electrons_per_atom": 3.6, "centre_eV": -5.24, "lower_mark_eV": -7.2, "upper_mark_eV": -1.6}}, "states_at_the_fermi_level_per_eV_per_atom": 0.19, "mean_states_per_eV_per_atom_in_ranges_from_the_fermi_level": {"−1.5 to 0 eV": 0.51, "−0.3 to 0 eV": 0.2, "0 to 0.3 eV": 0.2, "0 to 1.5 eV": 0.56}, "shares_at_the_fermi_level_percent": {"Rh 4d": 28, "Sb 5p": 26, "Co 3d": 13, "Mn 3d": 13, "Sb 5s": 6, "the rest": 15}, "states_at_the_fermi_level_per_eV_per_atom_of_its_element": {"Mn 3d": 0.096, "Co 3d": 0.1, "Rh 4d": 0.21, "Sb 5s": 0.044, "Sb 5p": 0.2}}, "ground_state": {"method": "r²SCAN", "program": "our DFT code", "energy_above_hull_meV_per_atom": 49, "magnetic_order": "ferromagnetic"}, "notes_on_the_results": {"notes": ["Within 1.5 eV of the Fermi level the density of states, per eV and atom and averaged over about 0.1 eV, is highest (1.33) at the lower end of that range. Within 1.5 eV of the Fermi level it is lowest (0.19) at +0.45 eV."]}, "run_times": {"this_property": ["Our DFT code, r²SCAN single point with density of states (4 atoms, 10×10×10 k-mesh, 18×18×18 k-mesh for the density of states, spin-polarised): 47 s on 4 vCPUs (AMD EPYC)."]}}